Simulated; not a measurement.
{"formula": "SrNiF6", "space_group": "R-3m", "property": "point defect", "of": {"defect": "Cl on F's site"}, "method": {"name": "r²SCAN supercell at one k-point, searched from several starting structures in PBEsol, corrected for its size, and set against HSE06's band edges", "program": "VASP 6.6.1, with our DFT code for the band edges and the permittivity, and pydefect 0.10.1 for the correction"}, "notes": ["Charges from +2 to −2 were calculated, in a supercell of 72 atoms whose images lie 9.7 Å apart. There, at one mean-value k-point, away from Γ, VASP relaxed 17 defect structures with PBEsol, and then, with r²SCAN, the best at each charge that the defect held. A relaxation stops, often at its first step in the second functional, once it is predicted to gain under 4 meV more in the first or 8 meV in the second, and that gain is counted. One that runs out of steps may have up to 50 meV left. The size correction (after Kumagai and Oba) uses a static permittivity of 7.5 to 10.2 by axis.", "An electron that might trap itself beside it wasn't sought. Only the nearest neighbours are listed, so longer bonds may be left out. The host's Ni may turn high-spin beside a defect, which wasn't sought, so lower states may have been missed.", "The remaining notes are on the crystal's structure and ground state.", "The gap of a halide in r²SCAN is typically 25 to 35% too narrow, by our tests."], "caution": "Some of these results are doubtful; see the notes after them.", "values": {"stable_charges": null, "transition_levels": null, "formation_energy_with_fermi_level_at_valence_band_top_eV": null, "formation_energy_with_fermi_level_in_mid_gap_eV": null}, "structure": {"cell": {"a": 7.106, "c": 6.625}, "sites": [["Sr", "3a", 0, 0, 0], ["Ni", "3b", 0, 0, 0.5], ["F", "18h", 0.115, 0.885, 0.6614]], "relaxed_in": "r²SCAN", "starting_structure": "a measured one from the Crystallography Open Database"}, "ground_state": {"method": "r²SCAN", "program": "our DFT code", "energy_above_hull_meV_per_atom": 0, "magnetic_order": "none"}, "notes_on_the_results": {"notes": ["The band edges are HSE06's, by our DFT code, 3.9 eV apart. Aligned by the mean electrostatic potential, HSE06's valence-band top lies 1.26 eV below r²SCAN's, and its conduction-band bottom 0.69 eV above r²SCAN's, whose gap is 1.98 eV with the supercell's settings. Unless it is said below, a deep level stays put while those edges move, so its depth changes by that edge's shift.", "The defect's levels aren't settled, since at a charge of −2 a run didn't finish or didn't settle.", "The study goes on without counting those runs of the defect, so none of the numbers below is settled. That leaves no calculated state at a charge of −2, though one there may be stable. It may lie far lower, so any formation energy below may be far too high, and any charge beyond those that were calculated is a guess. As the Fermi level rises through the gap, the defect's charge goes from +2 to +1, then 0. (+2/+1) lies 0.38 eV above the valence-band top and 3.55 eV below the conduction-band bottom. (+1/0) lies 1.73 eV above the valence-band top and 2.21 eV below the conduction-band bottom.", "At a charge of 0, it has 1 Ni at 2.09 Å, 1 F at 2.53 Å and 2 Sr at 2.88 to 2.93 Å, where F had 1 Ni at 1.77 Å, 1 F at 2.61 Å and 2 Sr at 2.65 to 2.69 Å, and lies 0.4 Å off the site. At a charge of +1, with one unpaired electron and 60% of the atoms' spin on one Cl, it has 1 Ni at 2.14 Å, 3 F at 2.46 to 2.53 Å and 2 Sr at 2.94 to 3.02 Å, where F had 1 Ni at 1.77 Å, 2 F at 2.61 to 2.69 Å and 2 Sr at 2.65 to 2.69 Å, and lies 0.4 Å off the site. At a charge of +2, it has 1 Ni at 2.13 Å, 3 F at 2.31 to 2.45 Å and 2 Sr at 2.91 to 3.06 Å, where F had 1 Ni at 1.77 Å, 1 F at 2.61 Å and 2 Sr at 2.65 to 2.69 Å, and lies 0.3 Å off the site.", "Formation energy, not settled: 2.44 eV with the Fermi level in mid-gap (0.33 eV at the valence-band top and 2.44 eV at the conduction-band bottom), under the conditions of growth that favour the defect most, with chemical potentials, counted from the elements at 0 K, of −1.20 eV for Cl and −1.14 eV for F, in equilibrium with Cl₂ gas at 1000 K and 1 bar and solid SrNiF₅ (structure by analogy).", "At a charge of +1 the defect can capture an electron from the conduction-band bottom, which frees 2.21 eV. Its luminescence isn't settled, since its levels aren't, so these numbers are only for information. The atoms then move, by 3.4 amu^½ Å in mass-weighted distance, and give 0.89 eV to phonons, so the emission peaks at 1.32 eV. Of that relaxation, 0.41 eV is the correction for the cell's size, mostly for the ions' polarisation beyond it. The motion and its forces are only those within the cell. By the forces that set off that motion, the phonons' mean energy is 39 meV, and so the Huang–Rhys factor is 23. That makes the band 0.44 eV wide at half its height in the cold, and 0.55 eV at 300 K. The two states' parabolas cross 0.49 eV up, which is the classical barrier to capture without light. Any error in HSE06's gap passes into these energies.", "At a charge of −2 at least one starting structure didn't settle, or rearranged the whole cell, and is left out.", "The remaining notes are on the crystal's structure and ground state.", "An estimate puts this formula's other structure higher. It rests on a stored DFT result in our DFT code's r²SCAN."], "on_the_method": {"known_error": "This sort of defect wasn't checked systematically, but donors' levels deeper than 0.1 eV were 0.4 eV from measured ones on average, and anion vacancies' 0.6 eV; formation energies were 0.5 eV off for Schottky and Frenkel pairs, nearly all in halides, and a like calculation of neutral oxygen vacancies was 0.8 eV off."}}, "run_times": {"this_property": ["Our DFT code, r²SCAN single point (8 atoms, 100 k-points): 7 s on 4 vCPUs (AMD EPYC).", "Our DFT code, HSE06 single point with band energies (8 atoms, 5×5×5 k-mesh, bands at 3 k-points): 30 s on 16 vCPUs (AMD EPYC).", "Our DFT code, r²SCAN single point with band energies (8 atoms, 176 k-points, bands at 4 k-points): 6 s on 4 vCPUs (AMD EPYC).", "Our DFT code, r²SCAN DFPT Γ-point phonons, permittivity and Born charges with their ground state (8 atoms, 160 k-points, further k-points of its own for the field's response): 22 s on 16 vCPUs (AMD EPYC).", "pydefect, finite-size charge corrections, 16 runs: 3 s each on 4 vCPUs (AMD EPYC), summing to 48 s.", "Its runs, timed or not, include those on the perfect crystal, and any on an element, but not those behind its hull of competing phases."]}}